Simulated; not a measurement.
{"formula": "CsBa2Co2F11", "space_group": "I-4m2", "property": "relaxed structure and formation energy", "method": {"name": "r²SCAN+U (U = 2.3 eV on Co)", "program": "dft", "known_error": "On oxides and halides with a U in our tests, it missed measured formation enthalpies by 0.03 eV per atom and volumes by 1% on average. Its competing phases and elements may have used any of our builds. Put on one zero, their energies agreed within 0.13 meV per atom in nine of ten, but about one magnetic run in fifty ended in another state."}, "notes": ["A learned potential took the relaxation's first steps, and DFT finished it. No distortion of lower symmetry was looked for, except any that an order of spins or orbitals brings, so the crystal may be unstable against one.", "The hull is built from a list of measured and predicted phases of these elements, in the same method. Most of those were relaxed by a learned potential and then loosely by DFT, which in a few left the potential's cell as it was.", "The energies of the metals with a U, and of O₂, F₂ and Cl₂, each have a shift that is fitted to measured formation enthalpies.", "In our tests on fluorides of Cr and Co, the method favoured the metal's higher valence by about 0.2 eV per metal atom, which bears on the energy above the hull.", "A label such as Ba1 counts that element's sites, in the structure's order.", "The formation energy is relative to bcc Cs, bcc Ba, Co's fitted energy and F₂'s fitted energy.", "Our list of phases has no other structure of this formula, so none was compared.", "In our tests on five chlorides and bromides, the gap in r²SCAN with a U was up to 1.5 eV too narrow. We have tested no fluoride, whose gap may be several eV too narrow.", "r²SCAN+U can choose the wrong magnetic order, or give one to a crystal that really has none.", "With a U, an order of the d orbitals can distort a crystal far more than it really does."], "caution": "Some of these results are doubtful; see the notes after them.", "values": {"formation_energy_eV_per_atom": -3.095, "energy_above_hull_meV_per_atom": 0, "band_gap_eV": 2.52, "gap_is_direct": true, "least_direct_gap_eV": 2.52, "density_g_per_cm3": 4.45, "volume_Å3_per_atom": 17.11, "magnetic_order": "antiferromagnetic", "kind_of_order_is_decided_in_this_method": true, "net_moment_μB_per_formula_unit": 0.0, "dimensions_of_bonding": 3, "is_polar": false, "nearest_neighbours_Å": {"Co–F": 1.9, "Ba–F": 2.76, "Cs–F": 3.1}, "neighbours": {"Cs": "8 F at 3.10 Å [distorted CsF₈ cube; 2 more F at 3.88 Å]", "Ba1 and Ba2": "12 F at 2.76 to 2.97 Å [BaF₁₂ cuboctahedron]", "Co": "6 F (4 at 1.90, 1 at 1.92 and 1 at 1.96 Å) [CoF₆ octahedron, angles 85 to 95°]", "F1": "2 Co at 1.92 Å (180° apart)", "F2": "1 Co at 1.96 Å and 4 Ba at 2.97 Å", "F3": "1 Co at 1.90 Å, 2 Ba at 2.76 and 2.79 Å and 1 Cs at 3.10 Å"}, "shortest_distances_of_other_pairs_Å": {"Ba–Co": 3.56, "Co–Co": 3.85}, "lowest_mixture_of_other_formulas": [{"formula": "BaCoF5", "space_group": "P2_12_12_1", "share_of_atoms": 0.438, "formation_energy_eV_per_atom": -3.095, "structure_is_by_analogy": true}, {"formula": "CsCoF4", "space_group": "I4/mcm", "share_of_atoms": 0.375, "formation_energy_eV_per_atom": -2.541, "structure_is_from": "the Materials Project"}, {"formula": "BaF2", "space_group": "Fm-3m", "share_of_atoms": 0.188, "formation_energy_eV_per_atom": -4.197, "structure_is_from": "the Materials Project"}], "energy_above_that_mixture_meV_per_atom": -1}, "structure": {"cell": {"a": 5.939, "c": 15.53}, "sites": [["Cs", "2a", 0, 0, 0], ["Ba", "2c", 0, 0.5, 0.25], ["Ba", "2d", 0, 0.5, 0.75], ["Co", "4e", 0, 0, 0.3762], ["F", "2b", 0, 0, 0.5], ["F", "4e", 0, 0, 0.2498], ["F", "16j", 0.2232, 0.2278, 0.3665]], "relaxed_in": "r²SCAN+U (U = 2.3 eV on Co)", "before_relaxation": {"source": "a calculated one, made by putting other elements into a structure from the Materials Project or the Crystallography Open Database and relaxing it with the learned potential PET-OMat", "space_group": "I4/mmm", "cell": {"a": 6.095, "c": 14.945}, "sites": [["Cs", "2a", 0, 0, 0], ["Ba", "4d", 0, 0.5, 0.25], ["Co", "4e", 0, 0, 0.3731], ["F", "2b", 0, 0, 0.5], ["F", "4e", 0, 0, 0.248], ["F", "16m", 0.2166, 0.2166, 0.3669]]}}, "notes_on_the_results": {"notes": ["The crystal's structure is within 0.1 Å of space group I4/mmm.", "The crystal's relaxation began in space group I4/mmm with 16 atoms in the primitive cell, and didn't keep that symmetry.", "Through its 12 F, each Ba shares faces with 4 Ba and 4 Co, and corners with 4 Ba. Through its 6 F, Co shares faces with 4 Ba, and a corner with 1 Co (Co–F–Co 180°). That count leaves out Cs.", "Occupations of the d shells' natural orbitals, out of 1 for each spin, with U = 2.3 eV on Co: Co, majority 1.00 × 3, 0.99 × 2 and minority 1.00, 0.29, 0.24, 0.11, 0.10.", "The electrons with a U may settle in several states, and this is the lowest that a search found in this cell. The orbitals with a U have less symmetry than the starting structure, and the atoms were free to follow.", "The band gap is direct, at Γ. The valence bands are as high at a point near k = (0.13, 0, 1), to within 0.01 eV. Here k is in the reciprocal axes of the conventional cell."]}, "run_times": {"relaxation_and_ground_state": ["The learned potential PET-OMat, first guess at the structure, which DFT may not use (16 atoms): 12 s on 4 vCPUs (AMD EPYC).", "r²SCAN+U single point, 6 runs (16 atoms, 32 k-points, spin-polarised): 8 to 35 s each on 4 vCPUs, summing to 2.1 min.", "r²SCAN+U single point (16 atoms, 32 k-points, spin-polarised): 15 s on 16 vCPUs (Intel Xeon).", "r²SCAN+U search for the lowest filling of the orbitals, 3 runs (16 atoms, 9 k-points, spin-polarised, light settings): 11 s to 8.5 min each on 4 vCPUs, summing to 14 min.", "r²SCAN+U relaxation, 3 runs (16 atoms): from 46 s (32 k-points, spin-polarised, 6 steps) to 59 s (147 k-points, 5 steps) on 4 vCPUs, summing to 2.5 min.", "r²SCAN+U relaxation, 2 runs (16 atoms, spin-polarised): 16 s (32 k-points, 4 steps) and 1.8 min (147 k-points, 2 steps) on 16 vCPUs.", "r²SCAN+U single point (16 atoms, 32 k-points, spin-polarised): 36 s on 4 vCPUs (Intel Xeon 6975P-C).", "r²SCAN+U single point, 13 runs (spin-polarised, light settings): from 14 s (16 atoms, 128 k-points) to 75 s (32 atoms, 64 k-points) on 16 vCPUs, summing to 8.6 min.", "r²SCAN+U single point, 4 runs (16 atoms, light settings): from 9 s (32 k-points) to 23 s (24 k-points, spin-polarised) on 4 vCPUs, summing to 59 s.", "r²SCAN+U relaxation, 2 runs (16 atoms, spin-polarised): 19 s (32 k-points, 8 steps) and 23 s (147 k-points, 2 steps) on 16 vCPUs (AMD EPYC).", "r²SCAN+U single point with band energies, 2 runs (16 atoms, 147 k-points, spin-polarised): 46 s (bands at 87 k-points) and 51 s (bands at 24 k-points) on 16 vCPUs (Intel Xeon).", "Together these used 4.9 vCPU-hours."]}}